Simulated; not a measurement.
{"formula": "ZrPdGa2", "space_group": "P4/mmm", "property": "electric field gradients and quadrupole couplings", "method": {"name": "r²SCAN", "program": "our DFT code", "known_error": "In our tests on 74 crystals, 83 quadrupole couplings of various elements lay typically 10% from the measured ones, and within 25% four times in five, though small ones can be far off."}, "notes": ["The gradients are for atoms at rest. Vzz is the tensor's principal value of largest size. A coupling is the size of eQVzz/h, for the isotope's tabulated quadrupole moment Q (Stone, IAEA, INDC(NDS)-0833, 2021).", "The gradient at Pd is what is left of large parts that cancel. In our repeats of gradients over 0.3 × 10²¹ V/m² that passed our other checks, our DFT code's and VASP's sizes differed by over a quarter at 3 of 36 sites of Pd and 12 of 55 of Pt."], "caution": "Some of these results are doubtful; see the notes after them.", "structure": {"cell": {"a": 4.075, "c": 4.03}, "sites": [["Zr", "1a", 0, 0, 0], ["Pd", "1c", 0.5, 0.5, 0], ["Ga", "2e", 0, 0.5, 0.5]], "relaxed_in": "r²SCAN", "starting_structure": "a calculated one from the Alexandria database"}, "values": {"sites": {"Zr": {"Vzz_1e21_V_per_m2": 1.81, "asymmetry": 0.0, "isotope": "91Zr", "quadrupole_coupling_size_MHz": 7.71, "highest_NQR_line_MHz": 2.31}, "Pd": {"Vzz_1e21_V_per_m2": -0.52, "asymmetry": 0.0, "isotope": "105Pd", "quadrupole_coupling_size_MHz": 8.35, "highest_NQR_line_MHz": 2.51}, "Ga": {"Vzz_1e21_V_per_m2": 7.72, "asymmetry": 0.32, "Vzz_axis": "at right angles to c", "isotope": "69Ga", "quadrupole_coupling_size_MHz": 31.9, "highest_NQR_line_MHz": 16.2}}}, "ground_state": {"method": "r²SCAN", "program": "our DFT code", "energy_above_hull_meV_per_atom": 99, "magnetic_order": "none"}, "notes_on_the_results": {"notes": ["By Löwdin's projections, Ga's p orbital along the axis of Vzz holds 0.62 electrons, and the two across it 0.81 each on average. These counts move charge from anions to cations, so they compare only between sites with like neighbours, and to about 0.03 electron. In our tests an imbalance of under 0.2 electron followed the gradient poorly.", "At Zr and Pd, a coarser mesh of k-points may change the gradient by up to a quarter, or by 0.04 × 10²¹ V/m² where it is small.", "The remaining notes are on the crystal's structure and ground state.", "The crystal lies 99 meV per atom above another structure of this formula, one from Alexandria in space group Pnma."]}, "run_times": {"this_property": ["Our DFT code, r²SCAN single point with electric field gradients (4 atoms, 14,896 k-points): 21 s on 16 vCPUs (Intel Xeon).", "Our DFT code, r²SCAN single point with electric field gradients (4 atoms, 5,488 k-points): 34 s on 4 vCPUs (Intel Xeon).", "Our DFT code, r²SCAN single point (4 atoms, 3,168 k-points): 33 s on 4 vCPUs (Intel Xeon).", "Together these used 10 vCPU-minutes."]}}